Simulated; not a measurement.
{"formula": "Rb2Pd3S4", "space_group": "Fmmm", "property": "dielectric response", "method": {"name": "r²SCAN perturbation theory, at 0 K", "program": "dft", "known_error": "In our tests against measurements, in r²SCAN, electronic permittivities over 5, in transition metals' compounds, were typically 16% too high (12 crystals), and static ones under 20 in those compounds were 13% off (10, mostly measured at room temperature)."}, "notes": ["In our tests on crystals that have gaps under 1.5 eV and no Pb or Bi, the electronic permittivity was up to 40% off.", "The indices and the reflectance, at normal incidence, hold well below the gap and above the vibrations, and the polarisability is by Clausius and Mossotti's relation. A single permittivity is a mean over directions, and the single index and the reflectance follow from the mean electronic permittivity. The principal indices are listed lowest first, and the birefringence is their spread.", "Tensors have x along a and y in the plane of a and b, and a Born tensor is that of the atom at its site's listed position, with a row for each direction of the field. An element's sites are numbered in the structure's order.", "The listed frequencies are harmonic, at Γ and transverse, with each degenerate set given once. Stability away from Γ wasn't calculated.", "The remaining notes are on the crystal's structure and ground state.", "The gap in r²SCAN is typically 20 to 30% too narrow, by our tests."], "caution": "Some of these results are doubtful; see the notes after them.", "values": {"static_permittivity": 9.63, "electronic_permittivity": 5.94, "ionic_permittivity": 3.69, "refractive_index": 2.44, "principal_refractive_indices": [2.079, 2.596, 2.598], "birefringence": 0.519, "reflectance_below_the_gap": 0.175, "electronic_polarisability_Å3_per_formula_unit": 33.4, "static_permittivity_tensor": [[10.6, 0, 0], [0, 10.4, 0], [0, 0, 7.87]], "electronic_permittivity_tensor": [[6.74, 0, 0], [0, 6.75, 0], [0, 0, 4.32]], "born_charges_e": [{"site": "Rb", "mean": 1.41, "tensor": [[1.34, 0, 0], [0, 1.53, 0], [0, 0, 1.36]]}, {"site": "Pd1", "mean": 0.51, "tensor": [[-0.3, 0, 0], [0, 1.31, 0], [0, 0, 0.51]]}, {"site": "Pd2", "mean": 0.52, "tensor": [[0.96, 0.8, 0], [0.82, 0.06, 0], [0, 0, 0.53]]}, {"site": "S", "mean": -1.09, "tensor": [[-1.08, 0, 0], [0, -1.12, 0.12], [0, 0.03, -1.07]]}], "infrared_active_frequencies_cm-1": [59, 64, 70, 89, 126, 148, 148, 194, 255, 287, 293, 293, 313], "permittivity_that_each_adds": [1.15, 1.06, 1.07, 0.0, 0.0, 0.0, 0.0, 0.0, 0.0, 0.12, 0.14, 0.14, 0.0], "other_optical_frequencies_cm-1": [53, 68, 75, 129, 237, 240, 251, 273, 278, 283, 356], "highest_polar_longitudinal_frequency_cm-1": 313}, "structure": {"cell": {"a": 6.27, "b": 10.602, "c": 13.542}, "sites": [["Rb", "8i", 0, 0, 0.3412], ["Pd", "4a", 0, 0, 0], ["Pd", "8e", 0.25, 0.25, 0], ["S", "16m", 0, 0.168, 0.1135]], "relaxed_in": "r²SCAN", "starting_structure": "a calculated one from the Materials Project"}, "ground_state": {"method": "r²SCAN", "program": "dft", "energy_above_hull_meV_per_atom": 0, "magnetic_order": "none"}, "notes_on_the_results": {"notes": ["The k-mesh may be coarse for the vibrations. It wasn't refined further, since a small error in their forces would change the static permittivity by under 4%.", "The least direct gap is only 1.46 eV in r²SCAN, whose gaps are usually too narrow, so the electronic permittivity and the figures that grow with it may be too large. In our tests r²SCAN's ε∞ was 7% above measurement in GaAs, but 29% in Cu₂O, whose band edge has d states.", "Of the 3.69 that the ions add to the mean permittivity, 1.15 comes from the vibration at 59 cm⁻¹ (kinetic energy 72% Rb and 20% Pd), 1.07 from that at 70 cm⁻¹ (72% Rb and 20% Pd) and 1.06 from that at 64 cm⁻¹ (72% Rb and 20% Pd). The polar vibrations' mean frequency, weighted by what each adds and taken over inverse squares, is 67 cm⁻¹.", "The lowest optical vibration's kinetic energy is 100% Rb, and the highest one's 100% S.", "The structure's symmetry forbids piezoelectricity."]}, "run_times": {"this_property": ["r²SCAN DFPT Γ-point phonons, permittivity and Born charges with their ground state (9 atoms, 5×5×5 k-mesh, further k-points of its own for the field's response): 37 s on 16 vCPUs (AMD EPYC)."]}}